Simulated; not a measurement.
{"formula": "AgAs2Br", "space_group": "P3m1", "property": "refractive index and optical absorption", "method": {"name": "r²SCAN+rVV10 by independent particles, moved to HSE06's gap, without excitons, local fields, phonons or spin–orbit coupling", "program": "dft", "known_error": "In our tests on 54 crystals with direct gaps over 1.2 eV, it missed the refractive index measured below the gap by 3% on average, while Abbe numbers were about a quarter too high, and absorption near the edge was often only half the measured."}, "notes": ["Local fields would lower the index and the absorption most for light polarised perpendicular to its layers. In our tests on four layered semiconductors, that index less the one within the layers was 0.2 to 0.6 too high, so a large birefringence may be half the real one, and a small one many times too small or of the wrong sign.", "The onsets share the error of HSE06's gap. In our tests on 80 compounds of Cu or Ag, HSE06 missed the measured gap by 0.35 eV on average, and was usually too narrow.", "Coordinates of k are in the reciprocal axes of the conventional cell.", "The remaining notes are on the crystal's structure and ground state.", "r²SCAN+rVV10 puts Cu's and Ag's filled d levels too high, so such a compound's gap is typically 0.6 to 1.1 eV too narrow, and can close."], "structure": {"cell": {"a": 3.723, "c": 8.127}, "sites": [["Ag", "1a", 0, 0, 0], ["As", "1a", 0, 0, 0.3059], ["As", "1b", "1/3", "2/3", 0.4676], ["Br", "1c", "2/3", "1/3", 0.7966]], "relaxed_in": "r²SCAN+rVV10", "starting_structure": "a calculated one from the Alexandria database"}, "values": {"refractive_index_at_long_wavelengths": 3.21, "electronic_permittivity": 10.3, "refractive_index_at_589_nm": 3.64, "refractive_index_at_589_nm_by_polarisation": {"across c": 3.8, "along c": 3.31}, "birefringence_at_long_wavelengths": 0.009, "birefringence_at_589_nm": 0.486, "abbe_number": null, "onset_of_direct_absorption_at_1_per_μm_eV": 1.51, "onset_above_band_gap_eV": 0.46, "onset_of_direct_absorption_at_10_per_μm_eV": 1.68, "direct_absorption_at_589_nm_per_μm": 20, "efficiency_of_an_ideal_solar_cell_0.5_μm_thick_by_direct_absorption_percent": 19.4}, "ground_state": {"method": "r²SCAN+rVV10", "program": "dft", "energy_above_hull_meV_per_atom": 45, "magnetic_order": "none"}, "notes_on_the_results": {"notes": ["Every transition is moved up by 0.27 eV, which makes the least direct gap 1.51 eV, as in HSE06. The band gap in HSE06 is 1.05 eV, and without phonons nothing is absorbed between the two.", "The transition across r²SCAN+rVV10's least direct gap, at a point near k = (0.02, 0.01, 0.5), is allowed: its Kane energy 2|p|²/m is 1.57 eV, as a mean over polarisations (0.58 across c and 3.6 along c).", "The polarisations' onsets lie close together: their spread, from where one reaches 1 per μm to where all do, is 0.04 eV.", "Up to 9 eV, the mean ε₂, smoothed by 0.1 eV, has peaks of 14 at 4.6 eV and 5.4 at 8.1 eV.", "Light of 589 nm lies above the direct gap, so the index there is the real part of a complex one, which we haven't tested and which can change fast with the wavelength. The mean index doesn't rise from 656 nm to 486, where it is 3.77 and 3.31, so it has no Abbe number.", "Sunlight (AM1.5G) offers 45.7 mA/cm² above the band gap of 1.05 eV, of which a film 500 nm thick on a mirror, with no reflection at its front, absorbs 28.3 by direct transitions. With only the radiative loss of a perfect absorber with that gap, a film's efficiency would be 19.4%. With so indirect a gap a real film also absorbs with a phonon's help, as silicon does, and could be far more efficient."]}, "run_times": {"this_property": ["HSE06 single point with band energies (4 atoms, 196 k-points, bands at 5 k-points): 13 s on 16 vCPUs (AMD EPYC).", "HSE06 single point (4 atoms, 196 k-points): 14 s on 16 vCPUs (Intel Xeon).", "r²SCAN+rVV10 single point with independent-particle optics (4 atoms, 450 k-points, 47 bands, k·p interpolation between the k-points): 37 s on 4 vCPUs (Intel Xeon).", "r²SCAN+rVV10 single point with independent-particle optics (4 atoms, 450 k-points, 1 k-point for the optics, 7 empty bands): 28 s on 4 vCPUs (Intel Xeon).", "Together these used 12 vCPU-minutes."]}}